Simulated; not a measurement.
{"formula": "Sr2V0.75Ru0.25O4", "space_group": "I4/mmm", "property": "random alloy", "of": {"alloy": "Sr2V1-xRuxO4", "x": 0.25}, "method": {"name": "r²SCAN+U (U = 1 eV on V) on a special quasirandom cell of 112 atoms, at 0 K and without the entropy of mixing; the gap is HSE06's without spin–orbit coupling, from that cell's highest filled level to its lowest empty one", "program": "The DFT code, and icet 4.0 for the arrangement", "known_error": "In our tests on 44 magnetic insulators of 3d metals, HSE06 missed the measured gap, mostly an edge of absorption, by 0.7 eV on average, and was usually too wide."}, "notes": ["The gap is that of one small arrangement, whose outermost levels may lie on a few atoms, so it can differ in a larger cell.", "In our tests two codes' mixing energies differed by up to 1.3 meV per atom, which here would be 0.05 eV in the interaction parameter.", "HSE06 can hold up the moments of an open d shell, and open a false gap in a compound that is really a metal, or make a real gap far too wide.", "r²SCAN+U can choose the wrong magnetic order for an end member, or give one to a crystal that really has none.", "Spin–orbit coupling is left out, though it is strong on Ru, and can change or remove the moments, and with them the order and any gap.", "The cell holds only 4 Ru atoms, so it is a rough stand-in for a random alloy.", "The distances are means over each shared site's 6 nearest atoms.", "The formation energy is relative to fcc Sr (ferromagnetic in r²SCAN, unlike the real metal; the moments lower that metal by about 8 meV per Sr atom), V's fitted energy, hcp Ru and O₂'s fitted energy."], "caution": "Some of these results are doubtful; see the notes after them.", "structure": {"cell": {"a": 3.89, "c": 12.411}, "sites": [["Sr", "4e", 0, 0, 0.3576], [{"V": 0.75, "Ru": 0.25}, "2a", 0, 0, 0], ["O", "4c", 0, 0.5, 0], ["O", "4e", 0, 0, 0.157]], "relaxed_in": "r²SCAN+U", "starting_structure": "one between the relaxed Sr2VO4 and Sr2RuO4, both begun in the structure of Sr2VO4, which is a measured one from the Crystallography Open Database"}, "values": {"band_gap_eV": 1.92, "mixing_energy_meV_per_atom": -3.7, "interaction_parameter_eV_per_shared_site": -0.14, "formation_energy_eV_per_atom": -2.872, "net_spin_moment_μB_per_atom": 0.0, "mean_sizes_of_spin_moments_in_atomic_spheres_μB": {"V": 0.76, "Ru": 1.0}, "density_g_per_cm3": 5.35, "volume_Å3_per_atom": 13.41, "volume_above_vegards_law_percent": -0.2, "mean_nearest_neighbour_distances_Å": {"V–O": 1.93, "Ru–O": 1.99}}, "ground_state": {"method": "r²SCAN+U", "program": "dft", "energy_above_hull_meV_per_atom": 64}, "notes_on_the_results": {"notes": ["One of its two starts of the spins gave no result, and may have been far lower, so its energies are only upper limits.", "By a learned potential, Sr2RuO4 would distort in this structure and gain 5 meV per atom. Its energy and volume leave that out, while the alloy's cell was free to distort, so the mixing energy may be too low, and the departure from Vegard's law may be the distortion's.", "Among measured and predicted phases the hull is of Sr3V2O8 (R-3m), SrO (Fm-3m), Sr4RuO6 (R-3c) and Ru, and lies 68 meV per atom below the end members in this structure, from which the mixing energy is taken.", "The cell's spins were started in the antiferromagnetic order that was found for Sr2VO4, with its ions' orbitals filled as in the end members. Another cell, which was started in Sr2RuO4's order, gave no result. No other start was tried, so a lower state may exist, and a real alloy's spins may be disordered. The mixing energy is taken from each end member's own lowest state, which for Sr2RuO4 is ferromagnetic.", "Sr2VO4 has no spin on some or all of the sites of O, whose spins were started all parallel, which needn't be their own order.", "A U can give moments to a compound with one d electron that really has none, as it does the metal SrVO₃, and VO₂, whose ions really pair. An end member here has similarly small moments, so the alloy's values may share that doubt.", "The structure is the supercell's average, in Sr2VO4's symmetry, and the atoms lie up to 0.11 Å from its sites. A learned potential took the relaxation's first steps, and DFT finished it."]}, "run_times": {"this_property": ["r²SCAN+U single point, 20 runs: from 5 s (7 atoms, 100 k-points, spin-polarised) to 1.9 min (14 atoms, 256 k-points, spin-polarised) on 4 vCPUs, summing to 7.6 min.", "r²SCAN+U single point (14 atoms, 144 k-points, spin-polarised, light settings): 7 s on 16 vCPUs (AMD EPYC).", "r²SCAN+U single point (14 atoms, 50 k-points, spin-polarised): 3 s on one H100 GPU.", "r²SCAN+U search for the lowest filling of the orbitals, 5 runs (spin-polarised, light settings): from 4 s to 21 min (both of those: 14 atoms, 3×3×3 k-mesh) on 4 vCPUs, summing to 27 min.", "r²SCAN+U relaxation, 2 runs (spin-polarised): 24 s (7 atoms, 243 k-points, 7 steps) and 77 s (14 atoms, 120 k-points, 16 steps) on 4 vCPUs (Intel Xeon).", "r²SCAN+U relaxation, 2 runs (14 atoms, spin-polarised): 4 s (120 k-points, 3 steps) and 4 s (200 k-points, 6 steps) on one H100 GPU.", "r²SCAN+U relaxation, 2 runs (14 atoms, spin-polarised): 17 s (200 k-points, 2 steps) and 40 s (120 k-points, 14 steps) on 16 vCPUs (AMD EPYC).", "r²SCAN+U single point (14 atoms, 48 k-points, spin-polarised): 49 s on 4 vCPUs (Intel Xeon Platinum 8375C).", "r²SCAN+U single point with band energies, 3 runs (14 atoms, 200 k-points, spin-polarised): from 22 s (bands at 17 k-points) to 68 s (bands at 128 k-points) on 4 vCPUs (Intel Xeon), summing to 2.1 min.", "The learned potential PET-MAD, first guess at the structure, which DFT may not use (7 atoms): 16 s on 4 vCPUs (AMD EPYC).", "r²SCAN single point, 7 runs: from 5 s (7 atoms, 288 k-points, light settings) to 21 s (14 atoms, 144 k-points, spin-polarised, light settings) on 4 vCPUs (AMD EPYC), summing to 87 s.", "r²SCAN single point, 5 runs (spin-polarised): from 8 s (14 atoms, 144 k-points, light settings) to 95 s (28 atoms, 400 k-points) on 16 vCPUs (AMD EPYC), summing to 2.5 min.", "r²SCAN relaxation, 3 runs (spin-polarised): from 9 s (7 atoms, 400 k-points, 6 steps) to 35 s (28 atoms, 120 k-points, 5 steps) on 16 vCPUs (AMD EPYC), summing to 56 s.", "r²SCAN single point with band energies, 2 runs (7 atoms, 1,600 k-points, spin-polarised): 10 s (bands at 7 k-points) and 15 s (bands at 210 k-points) on 16 vCPUs (AMD EPYC).", "The learned potential PET-OMat, relaxations of the shaken end members, with the choice of their supercell, 2 runs: 67 s (112 atoms) and 74 s (105 atoms) on 4 vCPUs (Intel Xeon).", "icet and the learned potential PET-OMat, search for a special quasirandom structure, and its relaxation to start DFT from, 2 runs: 2.6 min (112 atoms) and 2.7 min (105 atoms) on 4 vCPUs (Intel Xeon).", "r²SCAN+U relaxation, unconverged (112 atoms, 48 k-points, spin-polarised, 7 steps): 27 min on 32 vCPUs (AMD EPYC).", "r²SCAN+U relaxation (112 atoms, 48 k-points, spin-polarised, 6 steps): 13 min on 32 vCPUs (AMD EPYC).", "r²SCAN+U single point (112 atoms, 75 k-points, spin-polarised): 9.6 min on 32 vCPUs (AMD EPYC).", "r²SCAN+U relaxation, with its SCF unconverged, 2 runs (105 atoms, 36 k-points, spin-polarised): 61 to 91 min each on 32 vCPUs (AMD EPYC).", "r²SCAN+U relaxation, out of memory (105 atoms, 36 k-points, spin-polarised): 26 s on 32 vCPUs (AMD EPYC).", "r²SCAN+U single point with band energies, 2 runs (112 atoms, 75 k-points, spin-polarised): 15 min (bands at 46 k-points) and 18 min (bands at 97 k-points) on 32 vCPUs (AMD EPYC).", "HSE06 single point with band energies (112 atoms, 4 k-points, bands at 2 k-points, spin-polarised): 5.8 min on 32 vCPUs (AMD EPYC).", "Together these used 133 vCPU-hours and 11 s of an H100.", "Its runs, timed or not, include those on its pure end members."]}}